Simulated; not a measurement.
{"formula": "Li5UO5", "space_group": "C2/m", "property": "altermagnetism and spin splitting", "method": {"name": "r²SCAN+U (U = 1 eV on uranium)", "program": "dft", "known_error": "Its classing of a given order agreed with a second analysis for all 137 antiferromagnets in our tests, so it is as sure as the calculated order and structure."}, "notes": ["These values belong to the calculated collinear order, which may well not be the real one, and another order would have others.", "The values leave out spin–orbit coupling.", "The remaining notes are on the crystal's structure and ground state.", "The moments on uranium are the spins alone, without the orbital moment, which opposes the spin and is usually as large or larger. The real moments on uranium, and their order, may be quite different, or they may vanish.", "In our tests on UO₂, CeO₂ and CeF₃, the gap in r²SCAN+U was about 1 to 3 eV too narrow (against the measured gaps in Chen and Kaltsoyannis, J. Phys. Chem. C 126, 11426, 2022; Lukens et al., Chemical Science, 2023; and Itoh et al., Journal of Luminescence, 2009).", "With spin–orbit coupling a gap in r²SCAN+U is usually too narrow, so it needn't be nearer the real one than the gap without.", "r²SCAN+U can choose the wrong magnetic order, or give one to a crystal that really has none."], "structure": {"cell": {"a": 10.051, "b": 4.341, "c": 6.04, "beta": 110.93}, "sites": [["Li", "2a", 0, 0, 0], ["Li", "4i", 0.2823, 0, 0.1553], ["Li", "4i", 0.3104, 0, 0.6401], ["U", "2c", 0, 0, 0.5], ["O", "2d", 0, 0.5, 0.5], ["O", "4i", 0.1485, 0, 0.3173], ["O", "4i", 0.1716, 0, 0.8233]], "relaxed_in": "r²SCAN+U (U = 1 eV on uranium)", "starting_structure": "a calculated one from the Alexandria database"}, "values": {"is_altermagnet": false, "largest_spin_moment_within_a_sphere_μB": 0.87}, "ground_state": {"method": "r²SCAN+U", "program": "dft", "energy_above_hull_meV_per_atom": 12, "magnetic_order": "antiferromagnetic"}, "notes_on_the_results": {"notes": ["In the calculated order, spins are opposed in all of the U–U pairs at 4.34 Å and in half at 5.47 Å. The real crystal's pattern can be another.", "It isn't an altermagnet, since a translation takes one spin's atoms to the other's, which makes the two spins' bands the same at every k-point. None of the orders that were searched is one."]}}